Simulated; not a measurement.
{"formula": "CrFe2Ir", "space_group": "I-4m2", "property": "optical response and colour of a metal", "method": {"name": "r²SCAN", "program": "dft", "known_error": "In our tests on 21 metals, its reflectance near 633 nm missed the measured one by 4 percentage points in the median, but by 19 to 28 in copper, TiN and AuAl₂, and in an earlier test by 38 in VN."}, "notes": ["The spectrum is that of independent particles, without local fields or spin–orbit coupling. The free electrons' damping isn't calculated, but taken as 0.1 eV. The transitions between bands are smeared by 0.1 eV, and their lifetimes, which would smooth peaks and dips, are left out.", "A reflectance is a flat surface's at normal incidence, and the colour is that of its mirror reflection in daylight. They and ε are means over polarisations. The film is free-standing and has that mean ε, and the sunlight is AM1.5G. The sphere is far smaller than the wavelength, and a value for a range is a mean over photon energy.", "These are the figures of the magnetic order that is given, and can change much with that order. The plasma energy and colour can be far off if the moments are false.", "The lowest plasmon is taken as the first energy at which ε₁ rises through zero with an ε₂ under 2, or under 5 if that zero is sharp. The strongest peak of energy loss can lie far higher. Over 8 eV ε₁ often grazes zero, so the plasmon can be many eV wide, and another zero could have counted. Its energy hasn't been tested against measurement.", "The remaining notes are on the crystal's structure and ground state.", "r²SCAN puts the magnetic metals Cr, Fe and Co too low in energy beside many of their compounds, so one that has been made can seem unstable, most of all where that element is among its competing phases.", "r²SCAN can give a metal moments that are too large, or that the real one lacks, and can choose the wrong order."], "structure": {"cell": {"a": 3.703, "c": 7.572}, "sites": [["Cr", "2a", 0, 0, 0], ["Fe", "2b", 0, 0, 0.5], ["Fe", "2c", 0, 0.5, 0.25], ["Ir", "2d", 0, 0.5, 0.75]], "relaxed_in": "r²SCAN", "starting_structure": "a calculated one from the Alexandria database"}, "values": {"unscreened_plasma_energy_of_free_electrons_eV": 4.12, "least_unscreened_plasma_energy_over_polarisations_eV": 3.81, "polarisation_of_plasmon_and_onset": "along c", "lowest_plasmon_eV": 19.4, "interband_onset_eV": null, "reflectance_percent": {"450 nm": 60, "550 nm": 61, "633 nm": 61, "650 nm": 61}, "permittivity_at_633_nm": {"ε1": 5.1, "ε2": 36}, "interband_ε2": {"0.5 eV": 48, "0.75 eV": 44, "1 eV": 35, "1.25 eV": 32, "1.5 eV": 37, "2 eV": 35, "3 eV": 25, "5 eV": 7.8}, "colour_CIELAB": {"L*": 82, "a*": -1, "b*": 0, "C*": 1}, "sunlight_absorbed_by_an_opaque_piece_percent": 39, "daylight_through_a_10_nm_film_percent": 12, "width_of_hyperbolic_range_eV": 0.0, "absorption_of_a_small_sphere_in_water_um2_per_um3": {"400 to 700 nm": 8.8, "700 to 1350 nm": 3.2}, "mean_interband_ε2_from_800_to_2500_nm": 38}, "ground_state": {"method": "r²SCAN", "program": "dft", "energy_above_hull_meV_per_atom": 62, "magnetic_order": "ferrimagnetic"}, "notes_on_the_results": {"notes": ["The free electrons' plasma energy is 4.12 eV (3.8 across c and 4.7 along c). The plasmon is given for light polarised along c, where the crystal conducts best. That polarisation's ε₁ first rises through zero at 1.13 eV, but with an ε₂ of 38 that is too damped to count as a plasmon. The lowest zero that is sharp, or has little loss, is the plasmon at 19.40 eV.", "Up to 8 eV, the mean ε₂ of the transitions between bands has local peaks of 49 at 0.6 eV and 37 at 1.7 eV. For light polarised along c, the ε₂ of the transitions between bands is already over 1 at 0.3 eV, the lowest energy that is looked at, so no onset is given. A clear window, in which it stays under 1 just above the plasmon, is looked for only where the plasmon lies under 5 eV.", "At 633 nm, depending on the polarisation, it reflects 62% across c and 58% along c, a contrast of 4 points.", "The absorption of a small sphere of it in water has no strong, clear peak between 0.5 and 5 eV, but rises to 62 μm² per μm³ by 5 eV. The sphere's plasmon needs ε₁ near −3.5 and a small ε₂.", "From 0.52 eV to 1.12 eV, ε₁ is negative for one polarisation and positive for another, and that is the widest of several such stretches. But to count as hyperbolic it has to be larger in size than ε₂ in both, and no such range is 0.05 eV wide. Within that stretch it comes nearest at 0.64 eV, where ε is 9.6 + 45i across c and −14 + 72i along c."]}, "run_times": {"this_property": ["r²SCAN single point with independent-particle optics (4 atoms, 3,888 k-points, 972-point k-mesh for the optics, 72 bands, k·p interpolation between the k-points, spin-polarised): 2.1 min on 4 vCPUs (AMD EPYC)."]}}